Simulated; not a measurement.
{"formula": "Y3AgIn3", "space_group": "C2/m", "property": "Bader charges", "method": {"name": "r²SCAN, with Bader's analysis of the density", "program": "our DFT code", "known_error": "In our tests on over 100 crystals, our DFT code's and VASP's mean charges of an element differed by 0.01 e in the median, and by about 0.3 e at most, in perchlorates, where our DFT code's match a calculation with all the electrons."}, "notes": ["Sites are numbered by element in the order of the structure's list, and are given only where an element's atoms differ by 0.05 e or more.", "A Bader charge is not an oxidation state: in a salt it's usually smaller, and in an alloy it also counts how the atoms share the space.", "Our own script averages the atoms' charges, and gives any maximum of the density on a bond between two like atoms of a non-metal or metalloid to those atoms.", "Electrons between the atoms, as in an electride, count as an atom's unless the density has a maximum there."], "structure": {"cell": {"a": 11.228, "b": 4.632, "c": 15.035, "beta": 109.17}, "sites": [["Y", "4i", 0.0377, 0, 0.3837], ["Y", "4i", 0.1005, 0, 0.9225], ["Y", "4i", 0.2321, 0, 0.2266], ["Ag", "4i", 0.259, 0, 0.6125], ["In", "4i", 0.3658, 0, 0.4536], ["In", "4i", 0.382, 0, 0.9245], ["In", "4i", 0.4819, 0, 0.768]], "relaxed_in": "r²SCAN", "starting_structure": "a calculated one from the Alexandria database"}, "values": {"mean_charges_e": {"Y": 1.6, "Ag": -1.06, "In": -1.25}, "charges_of_unlike_sites_e": {"Y1": 1.62, "Y2": 1.57, "Y3": 1.6, "In1": -0.64, "In2": -1.6, "In3": -1.5}, "mean_basin_volumes_Å3": {"Y": 18.7, "Ag": 26.7, "In": 34.0}}, "ground_state": {"method": "r²SCAN", "program": "our DFT code", "energy_above_hull_meV_per_atom": 18, "magnetic_order": "none"}, "run_times": {"this_property": ["Our DFT code, r²SCAN single point with Bader charges (14 atoms, 288 k-points): 14 s on 16 vCPUs (AMD EPYC)."]}}